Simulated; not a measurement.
{"formula": "C16H12O5", "space_group": "P-1", "property": "relaxed structure and formation energy", "method": {"name": "r²SCAN+rVV10", "program": "dft", "known_error": "On molecular and organic crystals with hydrogen in our tests, none with a Hubbard U, it put 14 formation energies 0.1 eV per atom below their measured enthalpies, and made volumes 5% too small, on average. Its competing phases and elements may have used any of our builds. Put on one zero, their energies agreed within 0.13 meV per atom in nine of ten, but about one magnetic run in fifty ended in another state."}, "notes": ["The hull is built from a list of measured and predicted phases of these elements, in the same method. Most of those were relaxed by a learned potential and then loosely by DFT, which in a few left the potential's cell as it was.", "The formation energy leaves out zero-point energy, which matters with so much hydrogen.", "The cohesive energy is relative to free atoms, and not to free molecules.", "An organic compound can lie far above the hull and still keep, since its bonds change only over high barriers.", "The groups are judged by their atoms' distances, and leave out bonds to metals.", "A label such as C1 counts that element's sites, in the structure's order.", "The formation energy is relative to graphite, H₂ molecules and O₂ molecules.", "Our list of phases has no other structure of this formula, so none was compared."], "caution": "Some of these results are doubtful; see the notes after them.", "structure": {"cell": {"a": 7.224, "b": 7.967, "c": 11.444, "alpha": 96.71, "beta": 93.18, "gamma": 117.13}, "sites": [["C", "2i", 0.0019, 0.2206, 0.4724], ["C", "2i", 0.1886, 0.1642, 0.2461], ["C", "2i", 0.1973, 0.1639, 0.1248], ["C", "2i", 0.2009, 0.3262, 0.3169], ["C", "2i", 0.223, 0.3216, 0.0745], ["C", "2i", 0.2237, 0.4851, 0.2661], ["C", "2i", 0.2435, 0.3112, 0.9462], ["C", "2i", 0.2358, 0.4871, 0.1436], ["C", "2i", 0.2622, 0.4742, 0.89], ["C", "2i", 0.2548, 0.6488, 0.0868], ["C", "2i", 0.275, 0.4665, 0.7687], ["C", "2i", 0.2722, 0.6371, 0.9577], ["C", "2i", 0.2997, 0.6202, 0.7141], ["C", "2i", 0.2996, 0.7923, 0.9023], ["C", "2i", 0.3128, 0.7835, 0.7815], ["C", "2i", 0.4403, 0.7835, 0.3796], ["H", "2i", 0.0735, 0.9229, 0.5795], ["H", "2i", 0.0955, 0.7089, 0.5374], ["H", "2i", 0.0273, 0.2116, 0.5653], ["H", "2i", 0.1891, 0.0405, 0.0695], ["H", "2i", 0.1899, 0.9234, 0.2435], ["H", "2i", 0.2664, 0.3382, 0.7194], ["H", "2i", 0.3105, 0.6123, 0.6195], ["H", "2i", 0.3105, 0.9201, 0.9531], ["H", "2i", 0.3338, 0.9059, 0.7407], ["H", "2i", 0.4252, 0.9086, 0.4159], ["H", "2i", 0.4679, 0.1841, 0.695], ["H", "2i", 0.5164, 0.7412, 0.4475], ["O", "2i", 0.1765, 0.0199, 0.2998], ["O", "2i", 0.204, 0.334, 0.4363], ["O", "2i", 0.251, 0.1744, 0.8892], ["O", "2i", 0.2314, 0.6348, 0.3402], ["O", "2i", 0.2536, 0.7929, 0.1395]], "relaxed_in": "r²SCAN+rVV10", "before_relaxation": {"source": "a measured one from the Crystallography Open Database", "space_group": "P-1", "cell": {"a": 7.409, "b": 8.039, "c": 11.802, "alpha": 95.39, "beta": 92.36, "gamma": 115.71}, "sites": [["C", "2i", 0.0304, 0.2459, 0.4794], ["C", "2i", 0.2058, 0.1783, 0.2549], ["C", "2i", 0.2095, 0.1777, 0.1381], ["C", "2i", 0.2176, 0.3354, 0.3222], ["C", "2i", 0.2284, 0.3315, 0.0872], ["C", "2i", 0.2364, 0.4919, 0.2713], ["C", "2i", 0.2378, 0.3203, 0.9617], ["C", "2i", 0.2422, 0.4946, 0.153], ["C", "2i", 0.2551, 0.4817, 0.905], ["C", "2i", 0.2574, 0.6545, 0.0955], ["C", "2i", 0.2626, 0.4756, 0.7876], ["C", "2i", 0.2686, 0.6434, 0.9696], ["C", "2i", 0.2839, 0.6275, 0.734], ["C", "2i", 0.2898, 0.7953, 0.9138], ["C", "2i", 0.2985, 0.787, 0.7975], ["C", "2i", 0.4369, 0.7632, 0.394], ["H", "2i", 0.0422, 0.8722, 0.5667], ["H", "2i", 0.0439, 0.682, 0.5246], ["H", "2i", 0.0483, 0.2264, 0.5573], ["H", "2i", 0.198, 0.069, 0.089], ["H", "2i", 0.199, 0.956, 0.253], ["H", "2i", 0.249, 0.36, 0.745], ["H", "2i", 0.292, 0.616, 0.655], ["H", "2i", 0.298, 0.897, 0.956], ["H", "2i", 0.323, 0.897, 0.761], ["H", "2i", 0.4295, 0.8636, 0.4412], ["H", "2i", 0.4734, 0.1879, 0.6637], ["H", "2i", 0.4862, 0.6969, 0.4403], ["O", "2i", 0.1946, 0.0331, 0.3089], ["O", "2i", 0.2197, 0.3418, 0.4386], ["O", "2i", 0.2359, 0.183, 0.9065], ["O", "2i", 0.2427, 0.6403, 0.3413], ["O", "2i", 0.2605, 0.7965, 0.1464]]}}, "values": {"formation_energy_eV_per_atom": -0.248, "energy_above_hull_meV_per_atom": 257, "cohesive_energy_eV_per_atom": 5.27, "band_gap_eV": 1.69, "gap_is_direct": true, "least_direct_gap_eV": 1.69, "density_g_per_cm3": 1.63, "volume_Å3_per_atom": 8.75, "magnetic_order": "none", "covalent_groups_of_non_metals_per_formula_unit": {"C16H12O5": 1}, "dimensions_of_bonding": 0, "is_polar": false, "nearest_neighbours_Å": {"H–O": 0.99, "C–H": 1.08, "C–O": 1.23, "C–C": 1.38}, "neighbours": {"C1 and C16": "3 H at 1.09 to 1.10 Å and 1 O at 1.43 to 1.44 Å", "C2, C4, C6, C7 and C10": "1 O at 1.23 to 1.36 Å and 2 C at 1.39 to 1.48 Å", "C3, C11, C13, C14 and C15": "1 H at 1.08 to 1.09 Å and 2 C at 1.38 to 1.39 Å (C–C–C 119 to 121°)", "C5, C8, C9 and C12": "3 C at 1.38 to 1.48 Å", "H1, H2, H3, H4, H6, H7, H8, H9, H10, H11 and H12": "1 C at 1.08 to 1.10 Å", "H5": "1 O at 0.99 Å, facing 1 O at 1.71 Å (O–H···O 169°)", "O1": "1 H at 0.99 Å and 1 C at 1.34 Å", "O2 and O4": "2 C at 1.36 to 1.44 Å (113° apart)", "O3 and O5": "1 C at 1.23 to 1.24 Å"}, "lowest_mixture_of_other_formulas": [{"formula": "C", "share_of_atoms": 0.47}, {"formula": "H2O", "space_group": "R-3", "share_of_atoms": 0.455, "formation_energy_eV_per_atom": -1.067, "structure_is_from": "the Materials Project"}, {"formula": "CH4", "space_group": "I-43m", "share_of_atoms": 0.076, "formation_energy_eV_per_atom": -0.258, "structure_is_from": "the Materials Project"}], "energy_above_that_mixture_meV_per_atom": 257}, "measured": ["Measured at an unlisted temperature: a = 7.409 Å, b = 8.039 Å, c = 11.802 Å, α = 95.39°, β = 92.36° and γ = 115.71° (Xu et al., Acta Crystallographica E, 2009; COD 2222418). The relaxed volume is 8.0% smaller. In the measured cell, the relaxed fractional coordinates put every atom but H within 0.28 Å of its measured place, and every H within 0.51 Å. A measured place of H is often rough, above all where it was found with X-rays, which hardly see H and put it too near the atom that it is bonded to."], "notes_on_the_results": {"notes": ["DFT reaches this structure both by itself and after a learned potential has taken the relaxation's first steps. No distortion of lower symmetry was looked for, except any that an order of spins or orbitals brings, so the crystal may be unstable against one.", "Its volume ends 8% smaller than in the measured structure from which it began. The calculation leaves out thermal and zero-point expansion.", "The strongest bonds, judged by their lengths, form separate C₁₆H₁₂O₅ groups, and the shortest contact between those is H–O at 1.71 Å. Between atoms other than H it is O–O at 2.68 Å.", "No moments survive from a start with parallel spins.", "The band gap is direct, at the zone-boundary point k = (0, 0, 0.5). Here k is in the reciprocal axes of the conventional cell.", "In our tests on crystals of molecules, so narrow a gap in r²SCAN+rVV10 was typically 25 to 40% narrower than HSE06's, which may itself be too narrow."]}, "run_times": {"relaxation_and_ground_state": ["The learned potential PET-MAD, first guess at the structure, which DFT may not use (66 atoms): 61 s on 4 vCPUs (Intel Xeon).", "r²SCAN+rVV10 single point, 2 runs (66 atoms, 18 k-points, spin-polarised): 28 to 30 s each on 16 vCPUs (Intel Xeon).", "r²SCAN+rVV10 relaxation, 5 runs (66 atoms): from 23 s (18 k-points, 2 steps) to 63 s (18 k-points, 19 steps) on 16 vCPUs (Intel Xeon), summing to 3.0 min.", "r²SCAN+rVV10 single point with band energies, 2 runs (66 atoms, 18 k-points): 13 s (bands at 15 k-points) and 31 s (bands at 87 k-points) on 16 vCPUs (Intel Xeon).", "Together these used 79 vCPU-minutes."]}}